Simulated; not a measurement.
{"formula": "CsCaSbI6", "space_group": "P312", "property": "electric field gradients and quadrupole couplings", "method": {"name": "r²SCAN+rVV10", "program": "dft", "known_error": "In our tests on 74 crystals, 83 quadrupole couplings of various elements lay typically 10% from the measured ones, and within 25% four times in five, though small ones can be far off."}, "notes": ["The gradients are for atoms at rest. Vzz is the tensor's principal value of largest size. A coupling is the size of eQVzz/h, for the isotope's tabulated quadrupole moment Q (Stone, IAEA, INDC(NDS)-0833, 2021).", "Spin–orbit coupling is left out, which can move the gradients at and beside Sb and I. In our tests it moved some heavy elements' by next to nothing, and Bi's in Bi₂Se₃ by over half.", "The remaining notes are on the crystal's structure and ground state.", "The gap of a halide in r²SCAN+rVV10 is typically 25 to 35% too narrow, by our tests.", "With spin–orbit coupling a gap in r²SCAN+rVV10 is usually too narrow, so it needn't be nearer the real one than the gap without."], "structure": {"cell": {"a": 7.947, "c": 8.115}, "sites": [["Cs", "1a", 0, 0, 0], ["Ca", "1d", "1/3", "2/3", 0.5], ["Sb", "1f", "2/3", "1/3", 0.5], ["I", "6l", 0.3806, 0.008, 0.7215]], "relaxed_in": "r²SCAN+rVV10", "starting_structure": "a calculated one from the Alexandria database"}, "values": {"sites": {"Cs": {"Vzz_1e21_V_per_m2": -2.11, "asymmetry": 0.0, "isotope": "133Cs", "quadrupole_coupling_size_MHz": 0.175, "highest_NQR_line_MHz": 0.038}, "Ca": {"Vzz_1e21_V_per_m2": 0.017, "asymmetry": 0.0, "isotope": "43Ca", "quadrupole_coupling_size_MHz": 0.017, "highest_NQR_line_MHz": 0.004}, "Sb": {"Vzz_1e21_V_per_m2": -0.66, "asymmetry": 0.0, "isotope": "121Sb", "quadrupole_coupling_size_MHz": 8.61, "highest_NQR_line_MHz": 2.58}, "I": {"Vzz_1e21_V_per_m2": 35.9, "asymmetry": 0.38, "Vzz_axis": "towards a neighbouring Sb", "isotope": "127I", "quadrupole_coupling_size_MHz": 597, "highest_NQR_line_MHz": 174}}}, "ground_state": {"method": "r²SCAN+rVV10", "program": "dft", "energy_above_hull_meV_per_atom": 63, "magnetic_order": "none"}, "notes_on_the_results": {"notes": ["By Löwdin's projections, I's p orbital along the axis of Vzz holds 1.60 electrons, and the two across it 1.87 each on average. These counts move charge from anions to cations, so they compare only between sites with like neighbours, and to about 0.03 electron. In our tests such counts followed large changes of a gradient, but not always those of about 10%."]}, "run_times": {"this_property": ["r²SCAN+rVV10 single point with electric field gradients (9 atoms, 5×5×5 k-mesh): 30 s on 4 vCPUs (AMD EPYC).", "r²SCAN+rVV10 single point (9 atoms, 5×5×5 k-mesh): 85 s on 4 vCPUs (Intel Xeon).", "Together these used 7.7 vCPU-minutes."]}}